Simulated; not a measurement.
{"formula": "Ag3BiS3", "space_group": "R3c", "property": "spin–orbit splittings at the band edges", "method": {"name": "r²SCAN with spin–orbit coupling", "program": "dft", "known_error": "In our tests on 11 semiconductors with no atom heavier than tellurium, r²SCAN's split-off energies were typically 5% under the measured ones (in Carrier and Wei, arXiv:cond-mat/0403409), while its gaps are usually too narrow, and its spin splittings have had only one test against measurement (Sakano et al., arXiv:1205.3005)."}, "notes": ["The bands, and so the gap, were made self-consistent with spin–orbit coupling, with no atom moved.", "Coordinates of k are in the reciprocal axes of the conventional cell.", "The remaining notes are on the crystal's structure and ground state.", "r²SCAN puts Cu's and Ag's filled d levels too high, so such a compound's gap is typically 0.6 to 1.1 eV too narrow, and can close.", "With spin–orbit coupling a gap in r²SCAN is usually too narrow, so it needn't be nearer the real one than the gap without."], "values": {"r²SCAN_gap_without_the_coupling_eV": 1.12, "r²SCAN_gap_with_the_coupling_eV": 0.79, "valence_top_at": "Γ", "conduction_bottom_at": "near k = (0.5, 0, 0.08)", "valence_spin_splitting_meV": 0, "valence_spin_splitting_coefficient_α_eV_Å": 0.09, "conduction_spin_splitting_meV": 390}, "structure": {"cell": {"a": 11.275, "c": 8.705}, "sites": [["Ag", "18b", 0.0344, 0.3006, 0], ["Bi", "6a", 0, 0, 0.3194], ["S", "18b", 0.2132, 0.4414, 0.3288]], "relaxed_in": "r²SCAN", "starting_structure": "a guess, made by putting other elements into another crystal's structure, and relaxing or resizing it with learned potentials"}, "ground_state": {"method": "r²SCAN", "program": "dft", "energy_above_hull_meV_per_atom": 16, "magnetic_order": "none"}, "notes_on_the_results": {"notes": ["Without the coupling, neither edge is a threefold level that lies clear of the other bands, so no split-off energy is given.", "Spins at the valence edge: the band's two branches lie within 1 meV of each other. Near Γ they part by 2αk, with a linear coefficient α of 0.09 eV Å across [0 0 1] and next to nothing along it. The spins circle round the point at right angles to k, in Rashba's pattern. Their component along any one axis makes up at most 50% of their squared length, with each direction of k weighted by its splitting squared. Rashba's pattern makes up 100% of the spins' squared length, with the same weights.", "Spins at the conduction edge: the band's two branches lie 393 meV apart. The edge is a valley away from the k-points at which time reversal makes them meet, so it has no linear coefficient. Of such points the band comes nearest to the edge at the zone-boundary point k = (0.5, 0.5, 0), 163 meV higher, near which its branches part by 2αk, with α of 0.99 eV Å along [1 1 0], 0.31 roughly along [1 −1 −1], and next to nothing at right angles to both.", "The remaining notes are on the crystal's structure and ground state.", "Another structure of this formula, one built by analogy with a form of Ag₃SbS₃, in space group P2_1/c, lies 11 meV per atom below the crystal."]}, "run_times": {"this_property": ["r²SCAN+SOC single point with band energies (14 atoms, 28 k-points, with a search for the band edges over many further k-points): 58 s on 16 vCPUs (AMD EPYC)."]}}